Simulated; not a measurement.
{"pair": "Zn–Xe", "atomic_numbers": [30, 54], "series": ["Short-range repulsion between Zn and another atom", "Short-range repulsion between Xe and another atom"], "about": "The energy of two neutral atoms as they're pushed together, over that of the separate atoms in the same method. It sets how an ion scatters and slows in plasma etching, sputtering and implantation. Each value is that of the lowest electronic state found with the nuclei at rest. A real collision can be too fast to stay in that state, and can eject electrons, and in a solid the neighbours change the last few eV.", "method": "All-electron calculations in PySCF, spin-unrestricted, with scalar relativity (spin-free X2C), Gaussian nuclei, density fitting and no spin–orbit coupling. The basis is Dyall's uncontracted all-electron triple-zeta one, to which we added even-tempered diffuse functions, and d and f functions in its gaps. It has no counterpoise correction. Of the functionals, r²SCAN is the main one, and only ωB97M-V has a term for dispersion.", "search": "At each distance r²SCAN searched the spins and the numbers of filled σ, π, δ and φ orbitals, in the like double-zeta basis, with real orbitals and the symmetry C2v. It moved one electron at a time, tried the neighbouring distances' configurations and orbitals, and tried opposite spins on the two atoms. The other methods ranked up to twelve of its configurations within 2 eV of its lowest, in that basis. Its own lowest few and each of theirs were then run in the triple-zeta basis, where each method gives its lowest. They all start from r²SCAN's orbitals, so they can miss a state that it puts higher or lacks, as where Hartree–Fock would part the two spins further, or slide into another of the same symmetry. No solution's stability was tested, so one may be a saddle point, and too high. For each free atom, up to eight within 2 eV were run in every method. A d-block atom was also run from every high-spin filling of its s and d orbitals, and of their hybrids. Under about 100 eV, Hartree–Fock then made a like search of its own for the pair, and gives the lower of its two results. MP2 and CCSD(T) weren't run on that search's states.", "correlated_methods": "CCSD(T) is unrestricted MP2 in the triple-zeta basis, plus the difference between CCSD(T) and MP2 in the double-zeta one, without its highest empty orbitals. For the pair it's the lowest over the configurations that are lowest in r²SCAN, ωB97M-V or MP2. A run with an amplitude over 0.6 has broken down, and isn't counted, for the pair or for an atom. CCSD(T) also needs the same Hartree–Fock determinant in both bases. So under 100 eV it isn't given where a jump in the difference between their MP2 correlation energies suggests otherwise, as at about 0.2% of points. MP2 and CCSD(T) correlate the outer 20 of the 84 electrons, and are given only at distances where a gap still lies between those and the rest. In MP2 tests of four heavy pairs that freeze shallow shells, that raised the repulsion by up to 4% at 20 to 110 eV, and by up to 16% at a few eV.", "formulas": "ZBL, Kr–C and Molière aren't calculations of this pair. They're the general screened Coulomb formulas that simulators of sputtering and implantation use, with the last two on Firsov's screening length, as in SDTrimSP's manual (Mutzke et al., report IPP 2019-02).", "numerical_checks": "A sample of 89 pairs was searched again, about twice as widely. Atoms with open d shells are the hardest to search, and there is one such atom in 39 of those pairs, and two in 14. Of the sample's 1845 distances, the second search was over 0.05 eV lower at 5 (at worst by 0.08 eV, for Mg–La at 2.2 Å, or 4% of its energy of 2.11 eV), and the first at 4 (at worst by 0.12 eV, for Br–Zr at 2 Å, or 7.1% of its energy of -1.67 eV). At 24 test geometries of 12 pairs, a much finer grid, exact integrals on the same density, and dropping fewer nearly dependent functions each moved r²SCAN's repulsion by at most 0.004 eV, and at most 0.7%.", "lab_check": "This sort of pair hasn't been checked against measurements, which we have only for pairs of noble gases. Pairs of noble gases missed our check against 26 curves of 14 pairs, which were fitted to the scattering of fast beams between 1954 and 1974, and mostly come from one review (Leonas, Sov. Phys. Usp. 15, 266 (1973)). At the middles of those curves, from 0.4 to 78 eV, r²SCAN's closest approach is off by a mean 5.4% (the mark was 5%, the signed mean is +3.7% and the worst 13%), CCSD(T)'s by 5.4% and the ZBL formula's by 9.7%. In its changes between pairs, of a mean 0.61 Å, r²SCAN is off by 21% (the mark was a third), with the right sign in 219 of the 222 over 0.1 Å.", "free_atoms_in_r²SCAN": {"Zn": {"spin": 0, "highest_filled_level_eV": -6.22}, "Xe": {"spin": 0, "highest_filled_level_eV": -8.59}}, "energies_eV": [{"distance_Å": 0.3, "r²SCAN": 9711.0, "LDA": 9685.9, "PBE0": 9705.1, "ωB97M-V": 9710.7, "Hartree–Fock": 9722.6, "ZBL": 10036.0, "Kr–C": 9574.5, "Molière": 10134.0}, {"distance_Å": 0.35, "r²SCAN": 6542.9, "LDA": 6521.8, "PBE0": 6538.7, "ωB97M-V": 6543.7, "Hartree–Fock": 6555.0, "ZBL": 6731.8, "Kr–C": 6417.4, "Molière": 7101.8}, {"distance_Å": 0.4, "r²SCAN": 4608.2, "LDA": 4591.2, "PBE0": 4605.8, "ωB97M-V": 4610.1, "Hartree–Fock": 4621.1, "ZBL": 4673.0, "Kr–C": 4440.8, "Molière": 5133.2}, {"distance_Å": 0.45, "r²SCAN": 3249.7, "LDA": 3237.0, "PBE0": 3247.5, "ωB97M-V": 3251.4, "Hartree–Fock": 3257.4, "MP2": 3257.0, "CCSD(T)": 3256.8, "ZBL": 3334.1, "Kr–C": 3153.1, "Molière": 3793.0}, {"distance_Å": 0.5, "r²SCAN": 2328.6, "LDA": 2318.8, "PBE0": 2327.3, "ωB97M-V": 2330.6, "Hartree–Fock": 2334.9, "MP2": 2335.1, "CCSD(T)": 2334.9, "ZBL": 2432.7, "Kr–C": 2287.1, "Molière": 2848.5}, {"distance_Å": 0.6, "r²SCAN": 1292.1, "LDA": 1284.5, "PBE0": 1291.7, "ωB97M-V": 1294.2, "Hartree–Fock": 1299.7, "MP2": 1298.6, "CCSD(T)": 1298.8, "ZBL": 1364.5, "Kr–C": 1266.7, "Molière": 1662.5}, {"distance_Å": 0.7, "r²SCAN": 767.8, "LDA": 761.9, "PBE0": 767.7, "ωB97M-V": 769.7, "Hartree–Fock": 774.9, "MP2": 774.1, "CCSD(T)": 774.3, "ZBL": 806.6, "Kr–C": 739.6, "Molière": 1001.5}, {"distance_Å": 0.8, "r²SCAN": 466.0, "LDA": 461.4, "PBE0": 466.2, "ωB97M-V": 467.7, "Hartree–Fock": 472.3, "MP2": 471.2, "CCSD(T)": 471.7, "ZBL": 495.8, "Kr–C": 448.9, "Molière": 616.6}, {"distance_Å": 0.9, "r²SCAN": 284.5, "LDA": 280.8, "PBE0": 284.8, "ωB97M-V": 285.9, "Hartree–Fock": 289.4, "MP2": 287.8, "CCSD(T)": 288.3, "ZBL": 314.2, "Kr–C": 280.4, "Molière": 385.8}, {"distance_Å": 1.0, "r²SCAN": 177.2, "LDA": 174.4, "PBE0": 177.6, "ωB97M-V": 178.4, "Hartree–Fock": 180.8, "MP2": 179.2, "CCSD(T)": 179.6, "ZBL": 204.2, "Kr–C": 179.0, "Molière": 244.5}, {"distance_Å": 1.1, "r²SCAN": 113.8, "LDA": 111.6, "PBE0": 114.1, "ωB97M-V": 114.8, "Hartree–Fock": 116.7, "MP2": 115.0, "CCSD(T)": 115.3, "ZBL": 135.6, "Kr–C": 116.1, "Molière": 156.5}, {"distance_Å": 1.2, "r²SCAN": 75.27, "LDA": 73.4, "PBE0": 75.59, "ωB97M-V": 76.06, "Hartree–Fock": 77.73, "MP2": 75.94, "CCSD(T)": 76.32, "ZBL": 91.84, "Kr–C": 76.25, "Molière": 101.0}, {"distance_Å": 1.3, "r²SCAN": 50.95, "LDA": 49.35, "PBE0": 51.26, "ωB97M-V": 51.61, "Hartree–Fock": 53.22, "MP2": 51.34, "CCSD(T)": 51.74, "ZBL": 63.3, "Kr–C": 50.57, "Molière": 65.63}, {"distance_Å": 1.4, "r²SCAN": 35.06, "LDA": 33.66, "PBE0": 35.35, "ωB97M-V": 35.62, "Hartree–Fock": 37.19, "MP2": 35.29, "CCSD(T)": 35.7, "ZBL": 44.34, "Kr–C": 33.8, "Molière": 42.91}, {"distance_Å": 1.5, "r²SCAN": 24.41, "LDA": 23.18, "PBE0": 24.68, "ωB97M-V": 24.89, "Hartree–Fock": 26.41, "MP2": 24.55, "CCSD(T)": 24.95, "ZBL": 31.52, "Kr–C": 22.74, "Molière": 28.2}, {"distance_Å": 1.6, "r²SCAN": 17.18, "LDA": 16.1, "PBE0": 17.43, "ωB97M-V": 17.59, "Hartree–Fock": 19.01, "MP2": 17.26, "CCSD(T)": 17.63, "ZBL": 22.71, "Kr–C": 15.38, "Molière": 18.61}, {"distance_Å": 1.8, "r²SCAN": 8.775, "LDA": 7.954, "PBE0": 8.989, "ωB97M-V": 9.091, "Hartree–Fock": 10.25, "MP2": 8.868, "CCSD(T)": 9.133, "ZBL": 12.21, "Kr–C": 7.122, "Molière": 8.202}, {"distance_Å": 2.0, "r²SCAN": 4.695, "LDA": 4.067, "PBE0": 4.871, "ωB97M-V": 4.942, "Hartree–Fock": 5.852, "MP2": 4.821, "CCSD(T)": 4.992, "ZBL": 6.831, "Kr–C": 3.343, "Molière": 3.659}, {"distance_Å": 2.2, "r²SCAN": 2.62, "LDA": 2.129, "PBE0": 2.759, "ωB97M-V": 2.813, "Hartree–Fock": 3.532, "MP2": 2.756, "CCSD(T)": 2.868, "ZBL": 3.941, "Kr–C": 1.585, "Molière": 1.649}, {"distance_Å": 2.4, "r²SCAN": 1.503, "LDA": 1.112, "PBE0": 1.607, "ωB97M-V": 1.647, "Hartree–Fock": 2.226, "MP2": 1.621, "CCSD(T)": 1.702, "ZBL": 2.328, "Kr–C": 0.758, "Molière": 0.749}, {"distance_Å": 2.6, "r²SCAN": 0.872, "LDA": 0.555, "PBE0": 0.944, "ωB97M-V": 0.969, "Hartree–Fock": 1.438, "MP2": 0.957, "CCSD(T)": 1.022, "ZBL": 1.401, "Kr–C": 0.365, "Molière": 0.343}, {"distance_Å": 2.8, "r²SCAN": 0.503, "LDA": 0.246, "PBE0": 0.55, "ωB97M-V": 0.56, "Hartree–Fock": 0.94, "MP2": 0.554, "CCSD(T)": 0.608, "ZBL": 0.854, "Kr–C": 0.177, "Molière": 0.158}, {"distance_Å": 3.0, "r²SCAN": 0.285, "LDA": 0.078, "PBE0": 0.314, "ωB97M-V": 0.312, "Hartree–Fock": 0.614, "MP2": 0.308, "CCSD(T)": 0.354, "ZBL": 0.526, "Kr–C": 0.086, "Molière": 0.073}, {"distance_Å": 3.25, "r²SCAN": 0.133, "LDA": -0.021, "PBE0": 0.148, "ωB97M-V": 0.136, "Hartree–Fock": 0.359, "MP2": 0.133, "CCSD(T)": 0.169, "ZBL": 0.291, "Kr–C": 0.035, "Molière": 0.028}, {"distance_Å": 3.5, "r²SCAN": 0.057, "LDA": -0.056, "PBE0": 0.064, "ωB97M-V": 0.046, "Hartree–Fock": 0.207, "MP2": 0.044, "CCSD(T)": 0.071, "ZBL": 0.162, "Kr–C": 0.015, "Molière": 0.011}, {"distance_Å": 3.75, "r²SCAN": 0.02, "LDA": -0.061, "PBE0": 0.023, "ωB97M-V": 0.005, "Hartree–Fock": 0.118, "MP2": 0.001, "CCSD(T)": 0.021, "ZBL": 0.091, "Kr–C": 0.006, "Molière": 0.004}], "closest_approach": {"about": "The turning point of a head-on collision with that energy in the centre-of-mass frame, by interpolating each method's energies.", "values": [{"energy_eV": 1, "distance_Å": {"r²SCAN": 2.55, "LDA": 2.432, "PBE0": 2.578, "ωB97M-V": 2.588, "Hartree–Fock": 2.771, "MP2": 2.584, "CCSD(T)": 2.608, "ZBL": 2.736, "Kr–C": 2.325, "Molière": 2.327}, "formulas'_errors_in_%_of_r²SCAN's_distance": {"ZBL": 7.3, "Kr–C": -8.8, "Molière": -8.7}, "of_the_methods_but_Hartree–Fock": {"spread_in_%_of_r²SCAN's_distance": 6.9, "against_ZBL": "all stop the atoms closer together"}}, {"energy_eV": 3, "distance_Å": {"r²SCAN": 2.153, "LDA": 2.094, "PBE0": 2.17, "ωB97M-V": 2.177, "Hartree–Fock": 2.269, "MP2": 2.169, "CCSD(T)": 2.183, "ZBL": 2.303, "Kr–C": 2.029, "Molière": 2.05}, "formulas'_errors_in_%_of_r²SCAN's_distance": {"ZBL": 7.0, "Kr–C": -5.7, "Molière": -4.8}, "of_the_methods_but_Hartree–Fock": {"spread_in_%_of_r²SCAN's_distance": 4.2, "against_ZBL": "all stop the atoms closer together"}}, {"energy_eV": 10, "distance_Å": {"r²SCAN": 1.76, "LDA": 1.734, "PBE0": 1.767, "ωB97M-V": 1.77, "Hartree–Fock": 1.808, "MP2": 1.763, "CCSD(T)": 1.771, "ZBL": 1.867, "Kr–C": 1.711, "Molière": 1.751}, "formulas'_errors_in_%_of_r²SCAN's_distance": {"ZBL": 6.1, "Kr–C": -2.8, "Molière": -0.5}, "of_the_methods_but_Hartree–Fock": {"spread_in_%_of_r²SCAN's_distance": 2.1, "against_ZBL": "all stop the atoms closer together"}}, {"energy_eV": 30, "distance_Å": {"r²SCAN": 1.443, "LDA": 1.431, "PBE0": 1.445, "ωB97M-V": 1.448, "Hartree–Fock": 1.462, "MP2": 1.444, "CCSD(T)": 1.448, "ZBL": 1.515, "Kr–C": 1.43, "Molière": 1.485}, "formulas'_errors_in_%_of_r²SCAN's_distance": {"ZBL": 5.0, "Kr–C": -0.9, "Molière": 2.9}, "of_the_methods_but_Hartree–Fock": {"spread_in_%_of_r²SCAN's_distance": 1.2, "against_ZBL": "all stop the atoms closer together"}}, {"energy_eV": 100, "distance_Å": {"r²SCAN": 1.131, "LDA": 1.126, "PBE0": 1.131, "ωB97M-V": 1.133, "Hartree–Fock": 1.137, "MP2": 1.133, "CCSD(T)": 1.134, "ZBL": 1.178, "Kr–C": 1.135, "Molière": 1.202}, "formulas'_errors_in_%_of_r²SCAN's_distance": {"ZBL": 4.2, "Kr–C": 0.4, "Molière": 6.3}, "of_the_methods_but_Hartree–Fock": {"spread_in_%_of_r²SCAN's_distance": 0.7, "against_ZBL": "all stop the atoms closer together"}}, {"energy_eV": 300, "distance_Å": {"r²SCAN": 0.889, "LDA": 0.886, "PBE0": 0.889, "ωB97M-V": 0.89, "Hartree–Fock": 0.892, "MP2": 0.891, "CCSD(T)": 0.892, "ZBL": 0.91, "Kr–C": 0.885, "Molière": 0.955}, "formulas'_errors_in_%_of_r²SCAN's_distance": {"ZBL": 2.4, "Kr–C": -0.4, "Molière": 7.4}, "of_the_methods_but_Hartree–Fock": {"spread_in_%_of_r²SCAN's_distance": 0.6, "against_ZBL": "all stop the atoms closer together"}}, {"energy_eV": 1000, "distance_Å": {"r²SCAN": 0.648, "LDA": 0.647, "PBE0": 0.648, "ωB97M-V": 0.649, "Hartree–Fock": 0.65, "MP2": 0.65, "CCSD(T)": 0.65, "ZBL": 0.658, "Kr–C": 0.643, "Molière": 0.7}, "formulas'_errors_in_%_of_r²SCAN's_distance": {"ZBL": 1.5, "Kr–C": -0.8, "Molière": 8.0}, "of_the_methods_but_Hartree–Fock": {"spread_in_%_of_r²SCAN's_distance": 0.4, "against_ZBL": "all stop the atoms closer together"}}, {"energy_eV": 3000, "distance_Å": {"r²SCAN": 0.4618, "LDA": 0.4612, "PBE0": 0.4617, "ωB97M-V": 0.4618, "Hartree–Fock": 0.4621, "MP2": 0.4619, "CCSD(T)": 0.4619, "ZBL": 0.4664, "Kr–C": 0.4575, "Molière": 0.4908}, "formulas'_errors_in_%_of_r²SCAN's_distance": {"ZBL": 1.0, "Kr–C": -0.9, "Molière": 6.3}, "of_the_methods_but_Hartree–Fock": {"spread_in_%_of_r²SCAN's_distance": 0.2, "against_ZBL": "all stop the atoms closer together"}}]}, "momentum_transfer_cross_section": {"about": "The classical scattering integral of 1 − cos θ over the impact area, at that energy in the centre-of-mass frame, by our own quadrature. A calculated curve counts only where it's positive, so the pair's attraction is left out. The nuclear stopping is the energy that the moving atom loses to one at rest, integrated over the impact area, and so is that area times half its loss in a head-on collision. It's for the elements' mean masses, and leaves out electronic stopping.", "values": [{"energy_eV": 100, "area_Å²": {"r²SCAN": 4.64, "LDA": 4.6, "PBE0": 4.65, "ωB97M-V": 4.66, "Hartree–Fock": 4.71, "MP2": 4.66, "CCSD(T)": 4.67, "ZBL": 5.07, "Kr–C": 4.66, "Molière": 5.16}, "formulas'_errors_in_%_of_r²SCAN's_area": {"ZBL": 9.1, "Kr–C": 0.5, "Molière": 11.1}, "nuclear_stopping": {"Zn on Xe": {"energy_in_the_laboratory_eV": 150, "eV_Å²": {"r²SCAN": 309.0, "ZBL": 337.0}}, "Xe on Zn": {"energy_in_the_laboratory_eV": 301, "eV_Å²": {"r²SCAN": 620.0, "ZBL": 676.0}}}}, {"energy_eV": 300, "area_Å²": {"r²SCAN": 2.91, "LDA": 2.89, "PBE0": 2.91, "ωB97M-V": 2.91, "Hartree–Fock": 2.93, "MP2": 2.92, "CCSD(T)": 2.92, "ZBL": 3.1, "Kr–C": 2.92, "Molière": 3.35}, "formulas'_errors_in_%_of_r²SCAN's_area": {"ZBL": 6.6, "Kr–C": 0.5, "Molière": 15.4}, "nuclear_stopping": {"Zn on Xe": {"energy_in_the_laboratory_eV": 449, "eV_Å²": {"r²SCAN": 580.0, "ZBL": 618.0}}, "Xe on Zn": {"energy_in_the_laboratory_eV": 902, "eV_Å²": {"r²SCAN": 1160.0, "ZBL": 1240.0}}}}, {"energy_eV": 1000, "area_Å²": {"r²SCAN": 1.63, "LDA": 1.62, "PBE0": 1.63, "ωB97M-V": 1.63, "Hartree–Fock": 1.64, "MP2": 1.64, "CCSD(T)": 1.64, "ZBL": 1.68, "Kr–C": 1.6, "Molière": 1.89}, "formulas'_errors_in_%_of_r²SCAN's_area": {"ZBL": 3.1, "Kr–C": -1.8, "Molière": 16.3}, "nuclear_stopping": {"Zn on Xe": {"energy_in_the_laboratory_eV": 1498, "eV_Å²": {"r²SCAN": 1080.0, "ZBL": 1120.0}}, "Xe on Zn": {"energy_in_the_laboratory_eV": 3008, "eV_Å²": {"r²SCAN": 2180.0, "ZBL": 2240.0}}}}, {"energy_eV": 3000, "area_Å²": {"r²SCAN": 0.855, "LDA": 0.853, "PBE0": 0.855, "ωB97M-V": 0.856, "Hartree–Fock": 0.857, "MP2": 0.857, "CCSD(T)": 0.857, "ZBL": 0.88, "Kr–C": 0.844, "Molière": 0.993}, "formulas'_errors_in_%_of_r²SCAN's_area": {"ZBL": 2.8, "Kr–C": -1.3, "Molière": 16.0}, "nuclear_stopping": {"Zn on Xe": {"energy_in_the_laboratory_eV": 4494, "eV_Å²": {"r²SCAN": 1710.0, "ZBL": 1750.0}}, "Xe on Zn": {"energy_in_the_laboratory_eV": 9024, "eV_Å²": {"r²SCAN": 3430.0, "ZBL": 3520.0}}}}]}, "electronic_states": {"about": "In r²SCAN. The screening is the energy as a share of the bare nuclei's repulsion. The spin is the excess of electrons with one spin over those with the other, or 2S. Where S² is well over S(S + 1), the determinant mixes several spin states, and its spin needn't be the true ground state's. Other methods' spins are given where their lowest configuration's differs. A dipole is positive if the second atom's end is. The next configuration's energy is over the lowest's, and is given only where one that was run lies within 1 eV. It has to differ in its numbers of σ, π, δ or φ electrons, or of doubly filled orbitals.", "values": [{"distance_Å": 0.3, "screening": 0.125, "electrons": "32 σ, 36 π, 12 δ, 4 φ", "spin": 0, "S²": 0.0, "highest_filled_level_eV": -3.37, "dipole_D": -1.71, "starts_tried": 12}, {"distance_Å": 0.35, "screening": 0.0982, "electrons": "32 σ, 36 π, 12 δ, 4 φ", "spin": 0, "S²": 0.0, "highest_filled_level_eV": -4.83, "dipole_D": -1.23, "starts_tried": 8}, {"distance_Å": 0.4, "screening": 0.079, "electrons": "32 σ, 36 π, 13 δ, 3 φ", "spin": 2, "S²": 2.0, "highest_filled_level_eV": -1.97, "dipole_D": -0.41, "spin_in_other_methods": {"LDA": 0}, "next_configuration_eV": 0.5, "starts_tried": 22}, {"distance_Å": 0.45, "screening": 0.0627, "electrons": "33 σ, 36 π, 13 δ, 2 φ", "spin": 4, "S²": 6.01, "highest_filled_level_eV": -3.01, "dipole_D": -0.54, "next_configuration_eV": 0.84, "starts_tried": 29}, {"distance_Å": 0.5, "screening": 0.0499, "electrons": "33 σ, 36 π, 14 δ, 1 φ", "spin": 4, "S²": 6.0, "highest_filled_level_eV": -3.08, "dipole_D": -0.62, "next_configuration_eV": 0.37, "starts_tried": 33}, {"distance_Å": 0.6, "screening": 0.0332, "electrons": "34 σ, 36 π, 14 δ", "spin": 0, "S²": 1.01, "highest_filled_level_eV": -2.62, "dipole_D": -3.37, "spin_in_other_methods": {"LDA": 2, "PBE0": 2, "ωB97M-V": 2, "Hartree–Fock": 2, "MP2": 2, "CCSD(T)": 2}, "next_configuration_eV": 0.24, "starts_tried": 23}, {"distance_Å": 0.7, "screening": 0.023, "electrons": "35 σ, 37 π, 12 δ", "spin": 2, "S²": 2.01, "highest_filled_level_eV": -2.06, "dipole_D": 2.82, "spin_in_other_methods": {"LDA": 0, "PBE0": 0, "ωB97M-V": 0, "MP2": 0, "CCSD(T)": 0}, "next_configuration_eV": 0.11, "starts_tried": 20}, {"distance_Å": 0.8, "screening": 0.016, "electrons": "36 σ, 36 π, 12 δ", "spin": 0, "S²": 0.0, "highest_filled_level_eV": -2.41, "dipole_D": 0.84, "next_configuration_eV": 0.42, "starts_tried": 14}, {"distance_Å": 0.9, "screening": 0.011, "electrons": "36 σ, 36 π, 12 δ", "spin": 0, "S²": 0.0, "highest_filled_level_eV": -2.74, "dipole_D": 1.78, "next_configuration_eV": 0.81, "starts_tried": 12}, {"distance_Å": 1.0, "screening": 0.0076, "electrons": "36 σ, 36 π, 12 δ", "spin": 0, "S²": 0.0, "highest_filled_level_eV": -3.04, "dipole_D": 3.04, "starts_tried": 12}, {"distance_Å": 1.1, "screening": 0.00537, "electrons": "36 σ, 36 π, 12 δ", "spin": 0, "S²": 0.0, "highest_filled_level_eV": -3.21, "dipole_D": 3.95, "starts_tried": 8}, {"distance_Å": 1.2, "screening": 0.00387, "electrons": "36 σ, 36 π, 12 δ", "spin": 0, "S²": 0.0, "highest_filled_level_eV": -3.32, "dipole_D": 4.5, "starts_tried": 8}, {"distance_Å": 1.3, "screening": 0.00284, "electrons": "36 σ, 36 π, 12 δ", "spin": 0, "S²": 0.0, "highest_filled_level_eV": -3.39, "dipole_D": 4.84, "starts_tried": 8}, {"distance_Å": 1.4, "screening": 0.0021, "electrons": "36 σ, 36 π, 12 δ", "spin": 0, "S²": 0.0, "highest_filled_level_eV": -3.45, "dipole_D": 5.06, "starts_tried": 8}, {"distance_Å": 1.5, "screening": 0.00157, "electrons": "36 σ, 36 π, 12 δ", "spin": 0, "S²": 0.0, "highest_filled_level_eV": -3.5, "dipole_D": 5.19, "starts_tried": 8}, {"distance_Å": 1.6, "screening": 0.00118, "electrons": "36 σ, 36 π, 12 δ", "spin": 0, "S²": 0.0, "highest_filled_level_eV": -3.57, "dipole_D": 5.24, "starts_tried": 8}, {"distance_Å": 1.8, "screening": 0.000677, "electrons": "36 σ, 36 π, 12 δ", "spin": 0, "S²": 0.0, "highest_filled_level_eV": -3.75, "dipole_D": 5.09, "starts_tried": 8}, {"distance_Å": 2.0, "screening": 0.000403, "electrons": "36 σ, 36 π, 12 δ", "spin": 0, "S²": 0.0, "highest_filled_level_eV": -4.01, "dipole_D": 4.64, "starts_tried": 7}, {"distance_Å": 2.2, "screening": 0.000247, "electrons": "36 σ, 36 π, 12 δ", "spin": 0, "S²": 0.0, "highest_filled_level_eV": -4.34, "dipole_D": 3.98, "starts_tried": 7}, {"distance_Å": 2.4, "screening": 0.000155, "electrons": "36 σ, 36 π, 12 δ", "spin": 0, "S²": 0.0, "highest_filled_level_eV": -4.68, "dipole_D": 3.25, "starts_tried": 7}, {"distance_Å": 2.6, "screening": 9.71e-05, "electrons": "36 σ, 36 π, 12 δ", "spin": 0, "S²": 0.0, "highest_filled_level_eV": -5.02, "dipole_D": 2.55, "starts_tried": 6}, {"distance_Å": 2.8, "screening": 6.03e-05, "electrons": "36 σ, 36 π, 12 δ", "spin": 0, "S²": 0.0, "highest_filled_level_eV": -5.32, "dipole_D": 1.92, "starts_tried": 5}, {"distance_Å": 3.0, "screening": 3.66e-05, "electrons": "36 σ, 36 π, 12 δ", "spin": 0, "S²": 0.0, "highest_filled_level_eV": -5.57, "dipole_D": 1.41, "starts_tried": 5}, {"distance_Å": 3.25, "screening": 1.86e-05, "electrons": "36 σ, 36 π, 12 δ", "spin": 0, "S²": 0.0, "highest_filled_level_eV": -5.81, "dipole_D": 0.91, "starts_tried": 5}, {"distance_Å": 3.5, "screening": 8.55e-06, "electrons": "36 σ, 36 π, 12 δ", "spin": 0, "S²": 0.0, "highest_filled_level_eV": -5.97, "dipole_D": 0.57, "starts_tried": 5}, {"distance_Å": 3.75, "screening": 3.24e-06, "electrons": "36 σ, 36 π, 12 δ", "spin": 0, "S²": 0.0, "highest_filled_level_eV": -6.08, "dipole_D": 0.34, "starts_tried": 5}]}, "convergence_with_the_basis": [{"distance_Å": 0.45, "r²SCAN_eV": {"double_zeta": 3304.9, "triple_zeta": 3249.7, "quadruple_zeta": 3237.3}, "triple_over_quadruple_in_%": 0.4}, {"distance_Å": 0.9, "r²SCAN_eV": {"double_zeta": 288.4, "triple_zeta": 284.5, "quadruple_zeta": 284.0}, "triple_over_quadruple_in_%": 0.2}, {"distance_Å": 1.4, "r²SCAN_eV": {"double_zeta": 35.65, "triple_zeta": 35.06, "quadruple_zeta": 34.93}, "triple_over_quadruple_in_%": 0.4}, {"distance_Å": 2.2, "r²SCAN_eV": {"double_zeta": 2.661, "triple_zeta": 2.62, "quadruple_zeta": 2.6}, "triple_over_quadruple_in_%": 0.8}], "against_VASP": {"about": "How close VASP's PAW files can come. These are other runs than those above: r²SCAN without spin and with Fermi smearing of 0.3 eV, for the pair and its atoms, so that both codes treat spin and occupations alike. The values are free energies. VASP had its PBE-made files, a cubic box of 11 Å and the stated cutoff. Its error is against PySCF with all electrons, and includes those of its frozen cores, its overlapping spheres, its cutoff and its box, and that of PySCF's basis. The box's reached 3.5% in tests with Cs, at 3 eV. VASP's error is given as a percentage only where the all-electron repulsion is over 3 eV. A null is a run that didn't converge or finish, as VASP's may not where its spheres overlap far.", "values": [{"distance_Å": 1.0, "all_electrons_eV": 177.2, "VASP_eV": {"Zn and Xe at 400 eV": 260.2, "Zn_sv_GW and Xe_sv_GW at 900 eV": 201.7}, "error_in_%": {"Zn and Xe at 400 eV": 46.8, "Zn_sv_GW and Xe_sv_GW at 900 eV": 13.8}}, {"distance_Å": 1.1, "all_electrons_eV": 113.8, "VASP_eV": {"Zn and Xe at 400 eV": 171.0, "Zn_sv_GW and Xe_sv_GW at 900 eV": 124.1}, "error_in_%": {"Zn and Xe at 400 eV": 50.3, "Zn_sv_GW and Xe_sv_GW at 900 eV": 9.1}}, {"distance_Å": 1.2, "all_electrons_eV": 75.22, "VASP_eV": {"Zn and Xe at 400 eV": 110.6, "Zn_sv_GW and Xe_sv_GW at 900 eV": 80.66}, "error_in_%": {"Zn and Xe at 400 eV": 47.0, "Zn_sv_GW and Xe_sv_GW at 900 eV": 7.2}}, {"distance_Å": 1.3, "all_electrons_eV": 50.91, "VASP_eV": {"Zn and Xe at 400 eV": 70.96, "Zn_sv_GW and Xe_sv_GW at 900 eV": 53.77}, "error_in_%": {"Zn and Xe at 400 eV": 39.4, "Zn_sv_GW and Xe_sv_GW at 900 eV": 5.6}}, {"distance_Å": 1.4, "all_electrons_eV": 35.02, "VASP_eV": {"Zn and Xe at 400 eV": 45.71, "Zn_sv_GW and Xe_sv_GW at 900 eV": 36.25}, "error_in_%": {"Zn and Xe at 400 eV": 30.5, "Zn_sv_GW and Xe_sv_GW at 900 eV": 3.5}}, {"distance_Å": 1.5, "all_electrons_eV": 24.38, "VASP_eV": {"Zn and Xe at 400 eV": 29.9, "Zn_sv_GW and Xe_sv_GW at 900 eV": 24.79}, "error_in_%": {"Zn and Xe at 400 eV": 22.7, "Zn_sv_GW and Xe_sv_GW at 900 eV": 1.7}}, {"distance_Å": 1.6, "all_electrons_eV": 17.14, "VASP_eV": {"Zn and Xe at 400 eV": 20.03, "Zn_sv_GW and Xe_sv_GW at 900 eV": 17.25}, "error_in_%": {"Zn and Xe at 400 eV": 16.8, "Zn_sv_GW and Xe_sv_GW at 900 eV": 0.6}}, {"distance_Å": 1.8, "all_electrons_eV": 8.753, "VASP_eV": {"Zn and Xe at 400 eV": 9.677, "Zn_sv_GW and Xe_sv_GW at 900 eV": 8.732}, "error_in_%": {"Zn and Xe at 400 eV": 10.6, "Zn_sv_GW and Xe_sv_GW at 900 eV": -0.2}}, {"distance_Å": 2.0, "all_electrons_eV": 4.682, "VASP_eV": {"Zn and Xe at 400 eV": 5.031, "Zn_sv_GW and Xe_sv_GW at 900 eV": 4.659}, "error_in_%": {"Zn and Xe at 400 eV": 7.5, "Zn_sv_GW and Xe_sv_GW at 900 eV": -0.5}}, {"distance_Å": 2.2, "all_electrons_eV": 2.614, "VASP_eV": {"Zn and Xe at 400 eV": 2.756, "Zn_sv_GW and Xe_sv_GW at 900 eV": 2.598}}]}, "run_times": ["a free atom's levels in PySCF, in r²SCAN and then Hartree–Fock, to choose its frozen core, 2 runs (1 atoms): 3 to 4 s each on 16 vCPUs (AMD EPYC).", "all-electron runs of a free atom in PySCF: a search of its configurations in r²SCAN, and then LDA, PBE0, ωB97M-V, Hartree–Fock, MP2 and CCSD(T), 2 runs (1 atoms): 11 to 23 s each on 16 vCPUs (AMD EPYC).", "all-electron runs of the pair at each distance in PySCF: a search of its configurations in r²SCAN, and then LDA, PBE0, ωB97M-V, Hartree–Fock, MP2 and CCSD(T) (2 atoms): 4,670 s on 32 vCPUs (AMD EPYC).", "a search of the pair's configurations, in all-electron Hartree–Fock in PySCF (2 atoms): 885 s on 16 vCPUs (Intel Xeon).", "all-electron r²SCAN single points without spin in PySCF, of the pair and its atoms (2 atoms): 129 s on 16 vCPUs (AMD EPYC)."]}